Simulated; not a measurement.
{"formula": "Pb2SeBr2", "space_group": "R-3m", "property": "band gap", "method": {"name": "HSE06, without phonons or spin–orbit coupling, but for the values that name the coupling", "program": "dft", "known_error": "In our tests on ten halides of Tl or Pb, HSE06 without spin–orbit coupling missed the measured gap by 0.3 eV on average, either way."}, "notes": ["The change that spin–orbit coupling makes to the gap is from HSE06 made self-consistent with it.", "In our tests on five halides of Tl or Pb, HSE06's gap with the coupling was 0.4 to 1.0 eV narrower than the measured one."], "values": {"band_gap_eV": 2.0, "gap_type": "direct", "valence_top_at": "Γ", "conduction_bottom_at": "Γ", "least_direct_gap_eV": 2.0, "band_gap_with_spin_orbit_eV": 1.45, "least_direct_gap_with_spin_orbit_eV": 1.45}, "structure": {"cell": {"a": 4.362, "c": 29.621}, "sites": [["Pb", "6c", 0, 0, 0.3934], ["Se", "3a", 0, 0, 0], ["Br", "6c", 0, 0, 0.2161]], "relaxed_in": "r²SCAN+rVV10", "starting_structure": "a calculated one from the Alexandria database"}, "ground_state": {"method": "r²SCAN+rVV10", "program": "dft", "energy_above_hull_meV_per_atom": 34, "band_gap_eV": 1.7, "band_gap_with_spin_orbit_eV": 1.18, "magnetic_order": "none"}, "run_times": {"this_property": ["HSE06 single point with band energies (5 atoms, 64 k-points, bands at 4 k-points): 11 s on 16 vCPUs (AMD EPYC).", "HSE06 single point (5 atoms, 25 k-points): 6 s on 16 vCPUs (Intel Xeon).", "HSE06+SOC single point (5 atoms, 25 k-points): 12 s on 16 vCPUs (AMD EPYC).", "Together these used 7.7 vCPU-minutes."]}}